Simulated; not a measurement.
{"formula": "CaLaRh", "space_group": "P3m1", "property": "optical response and colour of a metal", "method": {"name": "r²SCAN+rVV10", "program": "dft", "known_error": "In our tests on 21 metals, its reflectance near 633 nm missed the measured one by 4 percentage points in the median, but by 19 to 28 in copper, TiN and AuAl₂, and in an earlier test by 38 in VN."}, "notes": ["The spectrum is that of independent particles, without local fields or spin–orbit coupling. The free electrons' damping isn't calculated, but taken as 0.1 eV. The transitions between bands are smeared by 0.1 eV, and their lifetimes, which would smooth peaks and dips, are left out.", "A reflectance is a flat surface's at normal incidence, and the colour is that of its mirror reflection in daylight. They and ε are means over polarisations. The film is free-standing and has that mean ε, and the sunlight is AM1.5G. The sphere is far smaller than the wavelength, and a value for a range is a mean over photon energy. The dip is the lowest clear local minimum from 390 to 750 nm, and its place is only rough.", "Local fields would change ε most for light polarised perpendicular to its layers. r²SCAN+rVV10 misplaces the f levels of La, so the transitions from or to them are unreliable.", "The lowest plasmon is taken as the first energy at which ε₁ rises through zero with an ε₂ under 2, or under 5 if that zero is sharp. The strongest peak of energy loss can lie far higher. Over 8 eV ε₁ often grazes zero, so the plasmon can be many eV wide, and another zero could have counted. Its energy hasn't been tested against measurement."], "caution": "The crystal's structure or ground state is in some doubt; see the notes after the results.", "structure": {"cell": {"a": 4.069, "c": 6.65}, "sites": [["Ca", "1a", 0, 0, 0], ["La", "1b", "1/3", "2/3", 0.4699], ["Rh", "1c", "2/3", "1/3", 0.2572]], "relaxed_in": "r²SCAN+rVV10", "starting_structure": "a calculated one from the Alexandria database"}, "values": {"unscreened_plasma_energy_of_free_electrons_eV": 1.85, "polarisation_of_plasmon_and_onset": "none, as they are those of the mean ε", "lowest_plasmon_eV": 10.38, "interband_onset_eV": null, "reflectance_percent": {"450 nm": 51, "550 nm": 49, "633 nm": 51, "650 nm": 52}, "permittivity_at_633_nm": {"ε1": -1.1, "ε2": 15}, "dip_in_reflectance": {"wavelength_nm": 390, "reflectance_percent": 42}, "interband_ε2": {"0.5 eV": 80, "0.75 eV": 46, "1 eV": 28, "1.25 eV": 21, "1.5 eV": 19, "2 eV": 15, "3 eV": 8.4, "5 eV": 3.8}, "plasmonic_quality_−ε1/ε2_at_633_nm": 0.07, "colour_CIELAB": {"L*": 76, "a*": 2, "b*": -1, "C*": 2}, "sunlight_absorbed_by_an_opaque_piece_percent": 46, "daylight_through_a_10_nm_film_percent": 30, "width_of_hyperbolic_range_eV": 0.0, "absorption_of_a_small_sphere_in_water_um2_per_um3": {"400 to 700 nm": 22, "700 to 1350 nm": 6.7}, "mean_interband_ε2_from_800_to_2500_nm": 34}, "ground_state": {"method": "r²SCAN+rVV10", "program": "dft", "energy_above_hull_meV_per_atom": 108, "magnetic_order": "none"}, "notes_on_the_results": {"notes": ["The mean ε₁ first rises through zero at 0.15 eV, but with an ε₂ of 98 that is too damped to count as a plasmon. The lowest zero that is sharp, or has little loss, is the plasmon at 10.38 eV.", "Up to 8 eV, the mean ε₂ of the transitions between bands has local peaks of 89 at 0.4 eV and 4.0 at 6.8 eV. It is already over 1 at 0.3 eV, the lowest energy that is looked at, so no onset is given. A clear window, in which it stays under 1 just above the plasmon, is looked for only where the plasmon lies under 5 eV.", "The absorption of a small sphere of it in water has no strong, clear peak between 0.5 and 5 eV, but rises to 136 μm² per μm³ by 5 eV. The sphere's plasmon needs ε₁ near −3.5 and a small ε₂.", "From 1.16 eV to 1.73 eV, ε₁ is negative for one polarisation and positive for another, and that is the widest of several such stretches. But to count as hyperbolic it has to be larger in size than ε₂ in both, and no such range is 0.05 eV wide. Within that stretch it comes nearest at 1.48 eV, where ε is 4.4 + 20i across c and −3.5 + 16i along c.", "The remaining notes are on the crystal's structure and ground state.", "Another structure of this formula, one built by analogy with a form of LaMgRh, in space group Pnma, lies 31 meV per atom below the crystal."]}, "run_times": {"this_property": ["r²SCAN+rVV10 single point with independent-particle optics (3 atoms, 756 k-points, 69 bands, k·p interpolation between the k-points): 46 s on 4 vCPUs (Intel Xeon)."]}}